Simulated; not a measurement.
{"formula": "AgSF", "space_group": "P-1", "property": "relaxed structure and formation energy", "method": {"name": "r²SCAN", "program": "dft", "known_error": "On oxides and halides in our tests, it missed measured formation enthalpies by 0.07 eV per atom and volumes by 1% on average. Its competing phases and elements may have used any of our builds. Put on one zero, their energies agreed within 0.13 meV per atom in nine of ten, but about one magnetic run in fifty ended in another state."}, "notes": ["A learned potential took the relaxation's first steps, and DFT finished it. No distortion of lower symmetry was looked for, except any that an order of spins or orbitals brings, so the crystal may be unstable against one.", "The hull is built from a list of measured and predicted phases of these elements, in the same method. Most of those were relaxed by a learned potential and then loosely by DFT, which in a few left the potential's cell as it was.", "In our tests the cohesive energies of 22 transition metals missed by 0.4 eV per atom on average, and a compound carries its elements' errors in proportion.", "The states at the Fermi level are averaged over about 0.1 eV.", "The formation energy is relative to fcc Ag, orthorhombic S₈ and F₂ molecules.", "Our list of phases has no other structure of this formula, so none was compared.", "r²SCAN puts Cu's and Ag's filled d levels too high, so such a compound's gap is typically 1 to 2 eV too narrow, and can close."], "structure": {"cell": {"a": 4.352, "b": 4.308, "c": 6.1, "alpha": 92.39, "beta": 94.55, "gamma": 115.51}, "sites": [["Ag", "2i", 0.1503, 0.3326, 0.2772], ["S", "2i", 0.2799, 0.8921, 0.0582], ["F", "2i", 0.2265, 0.3788, 0.6436]], "relaxed_in": "r²SCAN", "before_relaxation": {"source": "a calculated one from the Alexandria database", "space_group": "P-1", "cell": {"a": 4.322, "b": 4.498, "c": 6.177, "alpha": 94.24, "beta": 93.84, "gamma": 114.59}, "sites": [["Ag", "2i", 0.1646, 0.3497, 0.27], ["S", "2i", 0.2782, 0.8968, 0.0576], ["F", "2i", 0.2256, 0.3879, 0.6433]]}}, "values": {"formation_energy_eV_per_atom": -0.74, "energy_above_hull_meV_per_atom": 76, "cohesive_energy_eV_per_atom": 2.97, "band_gap_eV": 0.0, "states_at_fermi_level_per_eV_per_atom": 0.14, "unenhanced_sommerfeld_coefficient_mJ_per_K2_per_mol_of_atoms": 0.33, "density_g_per_cm3": 5.15, "volume_Å3_per_atom": 17.09, "magnetic_order": "none", "dimensions_of_bonding": 3, "is_polar": false, "nearest_neighbours_Å": {"S–S": 1.94, "Ag–F": 2.22}, "neighbours": {"Ag": "4 F (3 at 2.22 to 2.51 and 1 at 2.87 Å) and 3 S (1 at 2.51, 1 at 2.56 and 1 at 2.67 Å)", "S": "1 S at 1.94 Å and 3 Ag (1 at 2.51, 1 at 2.56 and 1 at 2.67 Å)", "F": "4 Ag (3 at 2.22 to 2.51 and 1 at 2.87 Å)"}, "shortest_distances_of_other_pairs_Å": {"Ag–Ag": 3.61}, "lowest_mixture_of_other_formulas": [{"formula": "Ag3SF2", "space_group": "Immm", "share_of_atoms": 0.438, "formation_energy_eV_per_atom": -0.845, "structure_is_from": "Alexandria"}, {"formula": "AgS2", "space_group": "Pa-3", "share_of_atoms": 0.344, "formation_energy_eV_per_atom": -0.08, "structure_is_by_analogy": true}, {"formula": "SF6", "space_group": "P-3m1", "share_of_atoms": 0.219, "formation_energy_eV_per_atom": -1.915, "structure_is_from": "the Materials Project"}], "energy_above_that_mixture_meV_per_atom": 76}, "notes_on_the_results": {"notes": ["Through its 3 S and 4 F, Ag shares edges with 7 Ag, and corners with 4 Ag.", "No lower state came from starting with parallel or opposed spins.", "It has no gap, as the valence and conduction bands overlap, by at least 0.40 eV."]}, "run_times": {"relaxation_and_ground_state": ["The learned potential PET-MAD, first guess at the structure, which DFT may not use (6 atoms): 12 s on 4 vCPUs (AMD EPYC).", "r²SCAN single point, 3 runs (6 atoms): from 10 s (320 k-points, light settings) to 14 s (100 k-points, spin-polarised) on 4 vCPUs (AMD EPYC), summing to 34 s.", "r²SCAN single point, 8 runs: from 7 s (12 atoms, 160 k-points, spin-polarised, light settings) to 11 s (6 atoms, 880 k-points) on 16 vCPUs (AMD EPYC), summing to 73 s.", "r²SCAN relaxation, 2 runs (6 atoms): 15 s (384 k-points, 7 steps) and 34 s (432 k-points, 21 steps) on 16 vCPUs (AMD EPYC).", "r²SCAN single point with band energies (6 atoms, 486 k-points, bands at 1,069 k-points): 12 s on 16 vCPUs (AMD EPYC).", "r²SCAN single point with band energies, 2 runs (6 atoms, 486 k-points): 18 s (bands at 30 k-points) and 18 s (bands at 15 k-points) on 4 vCPUs (AMD EPYC).", "Together these used 41 vCPU-minutes."]}}